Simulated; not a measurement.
{"formula": "Sr2C3", "space_group": "Fdd2", "property": "Seebeck coefficient against doping and temperature", "of": {"carriers": "holes"}, "method": {"name": "Boltzmann equation at a constant relaxation time, on r²SCAN's bands with spin–orbit coupling", "program": "The DFT code and BoltzTraP2 26.3.1", "known_error": "In our only tests with gaps over 1 eV in r²SCAN, on three oxides and TiCoSb, whose gaps reach 2.2 eV, it fell short of all 14 measured coefficients, typically by a third."}, "notes": ["BoltzTraP2 interpolated the bands from 262 k-points that symmetry leaves distinct, and misses further points near the edges by about 1 meV.", "Each mass is that of one parabolic band with as many holes and the same conductivity or Seebeck coefficient.", "The values without an axis are for grains of all orientations side by side.", "While one sign of carrier conducts, the coefficient depends on how the relaxation time changes with energy, and not on its length. The second set of values has scattering in proportion to the density of states, which in doped crystals missed measurements by more, nearly always falling short, and sometimes had the wrong sign.", "The highest power factor is sought among the dopings of 10¹⁷ to 10²¹ per cm³ that give the coefficient the carriers' own sign, and leave the Fermi level within 0.5 eV of the gap.", "Doping only moves the Fermi level in the static crystal's bands, which is crude at 10²¹ per cm³. Phonon drag and polarons are left out, and whether the crystal can be so doped or so heated isn't calculated.", "The remaining notes are on the crystal's structure and ground state.", "The gap in r²SCAN is typically 20 to 30% too narrow, by our tests."], "caution": "Some of these results are doubtful; see the notes after them.", "structure": {"cell": {"a": 10.447, "b": 17.592, "c": 4.109}, "sites": [["Sr", "16b", 0.1092, 0.1886, 0], ["C", "8a", 0, 0, 0.2448], ["C", "16b", 0.1037, 0.0438, 0.2431]], "relaxed_in": "r²SCAN", "starting_structure": "a guess, made by putting other elements into another crystal's structure, and relaxing or resizing it with learned potentials"}, "values": {"net_doping_per_cm3": [1e+18, 1e+19, 1e+20, 1e+21], "seebeck_coefficient_microvolt_per_K": {"300 K": [567, 371, 189, 62], "600 K": [672, 474, 280, 114], "900 K": [707, 531, 335, 153]}, "seebeck_coefficient_with_scattering_by_density_of_states_microvolt_per_K": {"300 K": [493, 298, 123, 23], "600 K": [596, 398, 207, 53], "900 K": [640, 458, 263, 88]}, "seebeck_coefficient_by_axis_microvolt_per_K": {"a": {"300 K": [564, 368, 185, 56], "600 K": [663, 465, 271, 100], "900 K": [685, 521, 326, 145]}, "b": {"300 K": [542, 344, 157, 2], "600 K": [618, 420, 224, 51], "900 K": [628, 481, 286, 119]}, "c": {"300 K": [576, 380, 198, 71], "600 K": [685, 487, 293, 124], "900 K": [724, 541, 344, 159]}}, "conductivity_over_relaxation_time_1e18_per_ohm_m_s": {"300 K": [0.025, 0.25, 2.4, 17], "600 K": [0.02, 0.2, 1.9, 15], "900 K": [0.016, 0.16, 1.5, 13]}, "conductivity_over_relaxation_time_by_axis_1e18_per_ohm_m_s": {"a": {"300 K": [0.016, 0.16, 1.5, 10], "600 K": [0.012, 0.12, 1.2, 8.6], "900 K": [0.0093, 0.09, 0.88, 7.0]}, "b": {"300 K": [0.014, 0.13, 1.2, 4.1], "600 K": [0.0077, 0.076, 0.7, 3.3], "900 K": [0.0049, 0.047, 0.44, 2.8]}, "c": {"300 K": [0.046, 0.46, 4.5, 38], "600 K": [0.04, 0.4, 3.9, 34], "900 K": [0.034, 0.33, 3.3, 29]}}, "undoped_seebeck_coefficient_microvolt_per_K": {"900 K": -92}, "undoped_seebeck_coefficient_with_scattering_by_density_of_states_microvolt_per_K": {"900 K": 6}, "undoped_seebeck_coefficient_by_axis_microvolt_per_K": {"a": {"900 K": -306}, "b": {"900 K": -465}, "c": {"900 K": 118}}, "undoped_conductivity_over_relaxation_time_1e18_per_ohm_m_s": {"900 K": 0.0035}, "undoped_conductivity_over_relaxation_time_by_axis_1e18_per_ohm_m_s": {"a": {"900 K": 0.0026}, "b": {"900 K": 0.0019}, "c": {"900 K": 0.0059}}, "undoped_carriers_of_each_sign_per_cm3": {"900 K": 1e+17}, "fermi_level_below_the_valence_band_top_eV": {"300 K": [-0.11, -0.04, 0.03, 0.16], "600 K": [-0.28, -0.16, -0.03, 0.13], "900 K": [-0.48, -0.3, -0.12, 0.1]}, "conductivity_mass_in_electron_masses": {"300 K": [1.1, 1.1, 1.2, 1.6], "600 K": [1.4, 1.4, 1.5, 1.9], "900 K": [1.8, 1.8, 1.8, 2.2]}, "seebeck_mass_in_electron_masses": {"300 K": [1.8, 1.8, 1.9, 2.1], "600 K": [2.0, 2.0, 2.0, 2.1], "900 K": [2.1, 2.1, 2.1, 2.1]}, "highest_power_factor_over_relaxation_time_1e10_W_per_m_K2_s": {"300 K": 9.3, "600 K": 22, "900 K": 31}, "doping_at_that_power_factor_per_cm3": {"300 K": 2e+20, "600 K": 5e+20, "900 K": 8e+20}, "seebeck_coefficient_at_that_power_factor_microvolt_per_K": {"300 K": 131, "600 K": 158, "900 K": 170}, "gap_of_these_bands_eV": 1.34}, "ground_state": {"method": "r²SCAN", "program": "dft", "energy_above_hull_meV_per_atom": 22, "magnetic_order": "none"}, "notes_on_the_results": {"notes": ["The undoped crystal's own electrons and holes change the coefficient by 10 μV/K or more up to 10¹⁸ per cm³ at 900 K, and the second set's often at heavier doping and lower temperature too. Those values hang on the gap, and on giving electrons and holes the same relaxation time. r²SCAN usually makes a gap too narrow. HSE06 gives these bands a gap of 1.70 eV.", "The bands have a gap of 1.34 eV, against a gap of 1.35 eV without spin–orbit coupling.", "Within 0.3 eV of their top, the valence bands have maxima at a point near k = (0.99, 0.99, 0.03) (2 valleys). Here k is in the reciprocal axes of the conventional cell. Valleys with a barrier of under 15 meV between them count as one.", "The undoped values hang on the gap, and the coefficient above all on the assumption that electrons and holes have the same relaxation time. At 900 K the two sets disagree even in its sign, so the bands alone don't settle it. At 300 and 600 K the gap is too wide for the sums to give them.", "The remaining notes are on the crystal's structure and ground state.", "The crystal lies 22 meV per atom above another structure of this formula, one from our own calculations in space group C2/m."]}, "run_times": {"this_property": ["r²SCAN+SOC single point with band energies, 4 runs (10 atoms, 81 k-points): from 7 s (bands at 57 k-points) to 49 s (bands at 193 k-points) on 16 vCPUs, summing to 93 s.", "BoltzTraP2, band interpolation and Boltzmann transport (10 atoms, 14 bands, 262 irreducible k-points): 15 s on 4 vCPUs (AMD EPYC).", "BoltzTraP2, band interpolation and search for valleys (10 atoms, 14 bands, 262 irreducible k-points): 12 s on 4 vCPUs (AMD EPYC).", "Together these used 27 vCPU-minutes."]}}